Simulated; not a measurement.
{"fragment": "CH3CH(CH3)NC(CH3)N", "formula": "C5H10N2", "face": "Cu(111)", "about": "Part of a network of reactions for the thermal atomic layer deposition of Cu on itself. The slab was cut from the crystal at rev-vdW-DF2's lattice (a = 3.608 Å), and is 6.2 Å thick, with its lowest 50% of atoms held. In rev-vdW-DF2's tests of this slab with Cl, CO and an adatom, a finer k-mesh than the energies' moved an energy of adsorption by up to 0.02 eV (1.4%), a wider cell (where the site was the same) by 0.03 eV (2.2%), and more held layers by 0.04 eV (3.0%), where the percentages are of those energies' mean size.", "method": "Plane-wave PAW DFT. rev-vdW-DF2 made the structures and vibrations, from starts that learned potentials proposed, and r²SCAN+rVV10, optB88-vdW and RPBE are single points on those structures. optB88-vdW is close kin to rev-vdW-DF2, so their agreement shows little, and RPBE has no dispersion, so it binds large fragments too weakly. A star marks what is adsorbed. Each fragment is alone in its cell on a clean face, where a film that grows is crowded and rough. Energies are electronic, with no zero-point energy unless they say so. The slab is Cu64, with its lowest 32 atoms held, in a cell of 0.90 nm² by 25 Å, with a dipole correction. Its k-mesh is 2×2 shifted for structures and 4×4 shifted for energies, which are extrapolated from a Gaussian smearing of 0.2 eV. Each energy had a search for lower electronic states. rev-vdW-DF2's also tested for a magnet, and the other methods have spin only where it found one. Free molecules and solids were relaxed in rev-vdW-DF2 too, in cells and meshes of their own, and each method has one cutoff for them and the slab. Atoms count as bonded within 1.22 times the sum of their covalent radii plus 0.1 Å, and hollows of different stacking aren't told apart. Wavenumbers are with the slab held still, so by the reduced mass the stretch of a bond to one of its atoms is too low, by up to about half where that atom is much the lighter.", "search": "The learned potential PET-MAD relaxed 112 starts, which were made by docking it at random sites. It then tried 96 changes to the lowest. Another learned potential relaxed 144 more starts. DFT relaxed 5 of the proposed structures.", "known_errors": ["Against 9 binding energies of H, O and small molecules on Ru, Rh and Ir, derived from measurements, the mean absolute error was 0.33 eV (29% of the mean size) in rev-vdW-DF2, 0.49 (43%) in r²SCAN+rVV10, 0.33 (29%) in optB88-vdW and 0.29 (25%) in RPBE. In rev-vdW-DF2, all of them were too strong. RPBE's error is mostly that of NH₃ and two alkanes, which it binds too weakly or not at all. In rev-vdW-DF2, 7 differences between them of over 0.2 eV (0.61 on average) were 25% off, and 100% had the right sign. So rev-vdW-DF2 missed our pass mark (0.2 eV and 25%, with differences under 50% off and 85% right in sign). Trends between faces are barely tested. No measured case had a halogen, a precursor or a large ligand, or was on Mo or a compound.", "A random 75 early fragments were searched again, about three times as hard and from another seed. In rev-vdW-DF2 that found a state over 0.1 eV lower (3% of a mean formation energy) in 6 of them, by at most 0.8 eV. The larger ones among them had had about 50 to 65 starts on PET-MAD, where later ones have 112."], "first_starts_that_became_something_else_on_PET-MAD": {"cyclo[C(CH3)N(CH(CH3)2)N]*": 1}, "formation_energy_eV": {"reaction": "5 CH4(g) + 2 NH3(g) → CH3CH(CH3)NC(CH3)N* + 8 H2(g)", "rev-vdW-DF2": 4.53, "r²SCAN+rVV10": 4.84, "optB88-vdW": 4.36, "RPBE": 6.85, "range": "2.49 eV, 48% of their mean size (0.48 eV without RPBE)", "signs": "agree"}, "in_rev-vdW-DF2": {"bonded": "N to 3 Cu; N to 1 Cu", "bonds_to_the_slab_Å": {"N6–Cu(s)": [1.94, 1.95, 1.96], "N7–Cu(s)": [2.04]}, "own_bonds_Å": {"C1–C5": 1.51, "C5–N6": 1.36, "C5–N7": 1.33, "N7–C8": 1.47, "C8–C10": 1.53, "C8–C14": 1.53}, "bader_charge_e": -0.83, "bader_charges_e": {"C1": 0.02, "C5": 1.0, "N6": -1.18, "N7": -1.1, "C8": 0.36, "C10": 0.01, "C14": 0.02}, "work_function_eV": {"clean": 5.02, "with_it": 3.94}, "d_band_centre_of_the_bonded_atoms_when_clean_eV": -2.44, "largest_move_of_a_slab_atom_Å": 0.26, "wavenumbers_cm-1": "34 52 70 88 135 147 155 232 246 258 282 322 353 438 465 548 578 590 804 878 894 921 978 1001 1018 1104 1121 1152 1286 1292 1321 1336 1339 1355 1403 1415 1419 1429 1434 1436 1440 2885 2900 2927 2944 2972 2979 3003 3006 3011 3053", "poses_and_their_eV_above_it_on_the_structures_mesh": [["N to 3 Cu; N to 1 Cu", 0.0], ["N to 3 Cu; N to 1 Cu", 0.07]], "structure_Å": "C1 0.00 0.00 3.62; H2 -0.85 0.40 4.19; H3 -0.16 -1.07 3.44; H4 0.90 0.12 4.24; C5 0.17 0.70 2.30; N6 0.27 -0.07 1.19; N7 0.23 2.03 2.18; C8 0.14 2.90 3.35; H9 0.31 2.29 4.26; C10 -1.26 3.52 3.45; H11 -2.04 2.74 3.49; H12 -1.34 4.15 4.34; H13 -1.46 4.14 2.56; C14 1.23 3.97 3.30; H15 2.23 3.52 3.21; H16 1.07 4.64 2.43; H17 1.20 4.59 4.21; Cu(s) 0.24 -1.76 0.21; Cu(s) -1.13 0.50 -0.05; Cu(s) 1.62 0.53 -0.06; Cu(s) 0.26 2.71 0.26"}, "run_times": ["a search for a fragment's poses with the learned potential PET-MAD (81 atoms): 694 s on 16 vCPUs (AMD EPYC).", "relaxations with a learned potential, and not DFT (81 atoms): 31 s on one shared H100.", "rev-vdW-DF2 relaxation of a slab, 6 runs (64 to 81 atoms): 33 to 963 s each on 16 vCPUs (AMD EPYC, Intel Xeon).", "rev-vdW-DF2 single point on a slab, with a search for lower electronic states, 3 runs (64 to 81 atoms): 22 to 486 s each on 16 vCPUs (AMD EPYC, Intel Xeon).", "r²SCAN+rVV10 single point on a slab, with a search for lower electronic states, 2 runs (64 to 81 atoms): 210 to 714 s each on 16 vCPUs (AMD EPYC, Intel Xeon).", "optB88-vdW single point on a slab, with a search for lower electronic states, 2 runs (64 to 81 atoms): 73 to 207 s each on 16 vCPUs (Intel Xeon).", "RPBE single point on a slab, with a search for lower electronic states, 2 runs (64 to 81 atoms): 50 to 98 s each on 16 vCPUs (AMD EPYC).", "rev-vdW-DF2 force constants of an adsorbate by finite differences in the DFT code, 3 runs (81 atoms): 484 to 1,119 s each on 16 vCPUs (AMD EPYC, Intel Xeon)."]}